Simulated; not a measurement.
{"property": "how strain changes a hop's barrier", "host": "zinc-blende GaSb", "formula": "GaSb", "defect": "an interstitial La", "symbol": "La_i", "method": "Plane-wave PAW DFT, in a supercell of 256 sites with one k-point away from Γ, Gaussian smearing of 0.01 eV and no symmetry, at 0 K and without vibrations, dispersion or spin–orbit coupling. The starts are the lowest form and the highest saddle of the lowest path for long-range travel that a search with elastic bands had found in r²SCAN, without strain and with an older build. r²SCAN relaxed the atoms to 0.005 eV/Å without strain, and to 0.01 at each strain of the series. The saddle, to twice those forces, came from a minimum-mode search that tested its curvature and order once but not its ends, and was mostly followed by relaxations across that mode and our own Newton steps along it. HSE06 and PBEsol each moved the atoms again, without strain. Each method has its own lattice and elastic constants, and its cutoff's middle is 450 eV in r²SCAN, 390 eV in HSE06 and 390 eV in PBEsol. Each relaxed cell was searched for lower electronic states. A strained one starts from the unstrained structure and magnetic order, so another form may come lower under strain. Dipoles come from the stress less the perfect supercell's, averaged over the defect's own symmetry. Charged formation energies have Kumagai and Oba's correction, with r²SCAN's static permittivity and its slope in the strain. Their dipoles take the band edge's own slope, in place of the program's estimated offset. A barrier is a plain difference of energies.", "known_error": "This kind missed its check against measurements. The main methods missed five measured migration volumes, all small, by 93% of their mean size on average. Only one was in a host with a gap, germanium, where r²SCAN has the right sign but over twice the size. No saddle's anisotropy was checked. A migration volume can depend on the supercell's size, mostly in oxides and Ge. In r²SCAN a larger supercell changed 13 of 77 migration volumes by over 10% and 0.5 Å³, with a median of 19% among those. Ten of them were among the 32 in oxides, and two among the five in Ge.", "definitions": "Strain and stress are positive in tension. The conventional cell's a lies along x and its b in the plane of x and y, and tensors are listed as xx, yy, zz, yz, xz and xy. The elastic dipole is minus the formation energy's slope in the strain, with the atoms' chemical potentials fixed. The relaxation volume is that energy's slope in the pressure, where 1 Å³ is 6.24 meV/GPa. It's the crystal's change of volume at a fixed number of sites. An atom's listed neighbours are only its nearest, and may leave out bonds that are over about a tenth longer. A charged defect's values depend on where its electrons go, and have the Fermi level tied to the valence band's top unless they name the conduction band. Where a strain splits either edge, dipoles and slopes take its mean. The barrier is the saddle's energy over the lowest form's, which needn't lie beside it, and leaves out the defect's formation. The migration dipole is the saddle's less the mean over the lowest form's orientations, and a positive migration volume means that pressure raises the barrier. Under biaxial strain the crystal is a film on the named plane with a free face, and under uniaxial stress a bar along the named direction with free sides, both by linear elasticity. Slopes are for the printed orientation under each equivalent plane or direction. The series takes at each sign the one that lowers the energy most, as if the defect could turn, and does so for the form and the saddle separately, so it gives the easiest copy of this hop, which needn't be enough for long-range travel. The barrier's slopes hold only while a strain splits the lowest form's orientations by less than kT.", "notes": ["This charge needn't be the stable one at a given Fermi level."], "host_crystal": {"space_group": "F-43m", "a_b_c_Å": {"r²SCAN": [6.132, 6.132, 6.132], "HSE06": [6.141, 6.141, 6.141], "PBEsol": [6.111, 6.111, 6.111]}, "volume_per_atom_Å3": {"r²SCAN": 28.82, "HSE06": 28.94, "PBEsol": 28.53}, "bulk_modulus_GPa": {"r²SCAN": 54, "HSE06": 54, "PBEsol": 48}, "elastic_constants_in_r²SCAN_GPa": {"C11": 87, "C12": 37, "C44": 44}, "band_gap_eV": {"r²SCAN": 0.42, "HSE06": 0.73}, "gap_under_pressure_meV_per_GPa": {"r²SCAN": 141.1, "HSE06": 153.1}}, "lowest_form": {"charge": 3, "net_spin_μB": 0, "structure_in_r²SCAN": {"point_group_within_0.04_Å": "-43m", "in_words": "One La lies between the sites, with 4 Ga at 2.96 Å and 6 Sb at 3.20 Å. The host's other largest moves are Ga by 0.30 Å, Ga by 0.30 Å, Ga by 0.30 Å and Ga by 0.30 Å.", "nearest_atoms_Å": ["La 0.00 0.00 0.00", "Ga -1.71 -1.71 -1.71", "Ga 1.71 1.71 -1.71", "Ga 1.71 -1.71 1.71", "Ga -1.71 1.71 1.71", "Sb 0.00 0.00 3.20", "Sb 0.00 0.00 -3.20", "Sb 0.00 -3.20 0.00", "Sb 3.20 0.00 0.00", "Sb -3.20 0.00 0.00", "Sb 0.00 3.20 0.00"]}, "Bader_charges_and_volumes_in_r²SCAN": "La +1.41 e and 21.6 Å³; the perfect host's Ga +0.38 e and 20.9 Å³; the perfect host's Sb -0.38 e and 36.8 Å³", "elastic_dipole_eV": {"r²SCAN": [17.4, 17.4, 17.4, 0.0, 0.0, 0.0], "HSE06": [16.7, 16.7, 16.7, 0.0, 0.0, 0.0]}, "relaxation_volume_Å3": {"r²SCAN": 52.1, "HSE06": 50.1}, "relaxation_volume_with_the_Fermi_level_at_the_conduction_band_Å3": {"r²SCAN": 119.9, "HSE06": 123.6}}, "saddle": {"charge": 3, "net_spin_μB": 0, "structure_in_r²SCAN": {"point_group_within_0.04_Å": "3m", "in_words": "One La lies between the sites, with 3 Sb at 2.95 to 2.96 Å, 3 Ga at 2.97 Å and 1 Sb at 3.72 Å. The host's other largest moves are Sb by 0.43 Å, Sb by 0.43 Å, Sb by 0.43 Å and Ga by 0.42 Å.", "nearest_atoms_Å": ["La 0.00 0.00 0.00", "Sb 1.01 1.01 2.59", "Sb 1.01 -2.59 -1.01", "Sb -2.59 1.01 -1.01", "Ga -0.86 -0.86 -2.71", "Ga 2.71 -0.86 0.86", "Ga -0.86 2.71 0.86", "Sb -2.15 -2.15 2.15"]}, "Bader_charges_and_volumes_in_r²SCAN": "La +1.41 e and 23.2 Å³", "elastic_dipole_eV": {"r²SCAN": [19.6, 19.6, 19.6, 5.7, 5.7, -5.7], "HSE06": [19.1, 19.1, 19.1, 5.6, 5.6, -5.6]}, "relaxation_volume_Å3": {"r²SCAN": 58.7, "HSE06": 57.2}, "relaxation_volume_with_the_Fermi_level_at_the_conduction_band_Å3": {"r²SCAN": 126.5, "HSE06": 130.7}}, "hop": {"largest_moves_between_its_ends": "La by (-1.5, -1.5, 1.5) Å", "barrier_eV": {"r²SCAN": 1.81, "HSE06": 1.89, "PBEsol": 1.78}, "migration_dipole_eV": {"r²SCAN": [2.2, 2.2, 2.2, 5.7, 5.7, -5.7], "HSE06": [2.4, 2.4, 2.4, 5.6, 5.6, -5.6], "PBEsol": [1.9, 1.9, 1.9, 5.4, 5.4, -5.4]}, "migration_volume_Å3": {"r²SCAN": 6.6, "HSE06": 7.1, "PBEsol": 6.2}, "slopes_of_the_barrier": {"meV_per_%_of_biaxial_strain": {"(0 0 1), (0 1 0), (1 0 0)": {"r²SCAN": -25, "HSE06": -28, "PBEsol": -20}}, "meV_per_%_of_strain_under_uniaxial_stress": {"[1 1 0], [1 0 -1], [0 1 -1]": {"r²SCAN": 47, "HSE06": 45, "PBEsol": 46}, "[1 -1 0], [0 1 1], [1 0 1]": {"r²SCAN": -71, "HSE06": -72, "PBEsol": -65}}}, "classical_rates_with_an_assumed_prefactor_of_1e13_per_s": {"at_400_°C": {"log10_of_hops_per_s": {"r²SCAN": -0.6, "HSE06": -1.2, "PBEsol": -0.4}, "factor_at_1_GPa_of_pressure": {"r²SCAN": 0.49, "HSE06": 0.47, "PBEsol": 0.51}, "range_of_the_methods_in_decades": 0.8}}}, "agreement_of_the_methods": "Each of the defect's volumes and slopes has 2 to 3 methods. Of the 8 that aren't close to zero, they agree on every sign, and their range is a median 4% of the largest size.", "series_in_r²SCAN": {"hydrostatic_pressure": {"volume_change_%": [-1.5, 0.0, 1.5], "pressure_GPa": [0.83, 0.0, -0.77], "lowest_form": {"mean_distance_from_La_to_its_4_nearest_Ga_Å": [2.944, 2.957, 2.97]}, "saddle": {"mean_distance_from_La_to_its_3_nearest_Sb_Å": [2.946, 2.955, 2.964]}, "barrier_eV": [1.845, 1.813, 1.779]}, "biaxial_strain_on_(0 0 1)_unless_another_is_named": {"strain_%": [-2.0, -1.0, 0.0, 1.0, 2.0], "stress_GPa": [-1.99, -0.96, 0.0, 0.89, 1.71], "volume_change_per_unit_strain": 1.15, "lowest_form": {"mean_distance_from_La_to_its_4_nearest_Ga_Å": [2.936, 2.946, 2.957, 2.967, 2.977]}, "saddle": {"mean_distance_from_La_to_its_3_nearest_Sb_Å": [2.942, 2.948, 2.955, 2.962, 2.969]}, "barrier_eV": [1.839, 1.832, 1.813, 1.782, 1.741]}, "uniaxial_stress_along_[1 1 0]_unless_another_is_named": {"strain_%": [-1.0, 0.0, 1.0], "stress_GPa": [-0.92, 0.0, 0.87], "volume_change_per_unit_strain": 0.56, "lowest_form": {"mean_distance_from_La_to_its_4_nearest_Ga_Å": [2.952, 2.957, 2.962]}, "saddle": {"direction": ["[1 1 0]", null, "[1 -1 0]"], "mean_distance_from_La_to_its_3_nearest_Sb_Å": [2.954, 2.955, 2.961]}, "barrier_eV": [1.764, 1.813, 1.74]}}, "run_times": ["r²SCAN relaxation and search for lower states of the perfect supercell, in the DFT code (256 atoms): 336 s on 32 vCPUs (Intel Xeon).", "r²SCAN relaxation and search for lower states, in the DFT code (257 atoms): 640 s on 32 vCPUs (AMD EPYC 9755).", "r²SCAN relaxations and searches for lower states under strain of the perfect supercell, in the DFT code, 4 runs (256 atoms): 1,083 to 1,959 s each on 32 vCPUs (AMD EPYC 9755).", "r²SCAN relaxations and searches for lower states under strain, in the DFT code (257 atoms): 4,812 s on 32 vCPUs (AMD EPYC 9755).", "r²SCAN saddle search and search for lower states, in the DFT code (257 atoms): 2,140 s on 32 vCPUs (Intel Xeon 6975P-C).", "r²SCAN saddle searches and searches for lower states under strain, in the DFT code (257 atoms): 4,285 s on 32 vCPUs (Intel Xeon 6975P-C).", "HSE06 relaxation and search for lower states of the perfect supercell, in the DFT code (256 atoms): 101 s on one H100.", "HSE06 relaxation and search for lower states, in the DFT code (257 atoms): 116 s on one H100.", "HSE06 saddle search and search for lower states, in the DFT code (257 atoms): 121 s on one H100.", "PBEsol relaxation and search for lower states of the perfect supercell, in the DFT code (256 atoms): 371 s on 32 vCPUs (AMD EPYC 9755).", "PBEsol relaxation and search for lower states, in the DFT code (257 atoms): 453 s on 32 vCPUs (AMD EPYC 9755).", "PBEsol saddle search and search for lower states, in the DFT code (257 atoms): 483 s on 32 vCPUs (Intel Xeon 6975P-C)."]}